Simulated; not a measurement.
{"formula": "Zn2MnSe3", "space_group": "Cc", "property": "lattice thermal conductivity", "of": {"temperature_K": 600}, "method": {"name": "the phonons' Boltzmann equation with three-phonon, four-phonon and isotope scattering but none by spins, and wave-like tunnelling between branches, on forces from r²SCAN", "program": "The DFT code, phono3py 4.13 and FourPhonon 1.3, with our own scripts for the force constants", "known_error": "In our tests near 300 K, some in PBEsol, crystals that were too anharmonic for this method or had imaginary modes came out at 0.3 to 4 times the measured value."}, "notes": ["The crystal is taken as perfectly ordered, and any mixing of its elements on one kind of site, as in a solid solution, would usually lower the conductivity, and greatly if their masses differ widely.", "This cell is nearly made up of copies of a smaller one, whose branches it folds together, so tunnelling's share isn't settled. In our test, on structures that a learned potential relaxed and with its forces, practically pure MgO, Si and AlN in cells of 16 to 64 atoms got 11 to 25% less conductivity than in their own cells, and up to 22% of it counted as tunnelling, against under 1%.", "An element's sites are numbered in the order in which the structure lists them.", "Wavevectors q are in the reciprocal axes of the conventional cell.", "The remaining notes are on the crystal's structure and ground state.", "r²SCAN can choose the wrong magnetic order, or give one to a crystal that really has none."], "caution": "Some of these results are doubtful; see the notes after them.", "values": {"conductivity_W_per_m_K": null}, "structure": {"cell": {"a": 7.024, "b": 12.175, "c": 6.989, "beta": 109.31}, "sites": [["Zn", "4a", -0.0001, 0.0835, -0.0004], ["Zn", "4a", 0, 0.2474, 0.5], ["Mn", "4a", 0.0007, 0.4165, 0.9994], ["Se", "4a", 0.1184, 0.0822, 0.3721], ["Se", "4a", 0.1285, 0.2461, 0.8731], ["Se", "4a", 0.1297, 0.412, 0.3807]], "relaxed_in": "r²SCAN", "starting_structure": "a calculated one from the Alexandria database"}, "ground_state": {"method": "r²SCAN", "program": "dft", "energy_above_hull_meV_per_atom": 10, "magnetic_order": "antiferromagnetic"}, "notes_on_the_results": {"notes": ["The conductivity isn't settled, since in displacements as large as thermal motion's at 600 K the cubic forces are 31.4% of the harmonic ones, and we trust force constants of the lattice at rest only up to 30%. Its phonons' widths are on average 3.1% of their frequencies. The fitted force constants give no imaginary phonon.", "The solution itself came to 4.98 W/(m K), as a mean over directions. That and the figures below may be far off, and count as no values. In our tests, crystals that were too anharmonic mostly came out at 0.4 to 0.9 times their measured conductivities, but CuI at 4 times. The force constants were fitted to the forces in 70 randomly displaced supercells, with Born charges found by perturbation theory with PBEsol+U, on the crystal as relaxed in that, with a U of 3.9 eV on Mn.", "By direction, the solution came to 5.18 W/(m K) along a, 4.71 along b and 5.07 along c.", "The forces are those of the antiferromagnetic state that was calculated, at 0 K. Its spins then have less symmetry than the crystal, so the fit averages the force constants over their domains, and misses the harmonic forces by 0.7%. Heat that the spins carry is left out, and so is their scattering of phonons. That scattering would lower the lattice's part, above all where the spins are disordered. In our test at 300 K, MnF₂, MnO and MnTe, and NiO and Fe₂O₃ with a U, came out at 0.7 to 1.4 times their measured conductivities, but Cr₂O₃ at 3.4 times.", "The heat capacity is 1.74 MJ/(m³ K). In displacements as large as classical thermal motion's, the cubic forces are 31% of the harmonic ones. The strongest bonds set that figure, which says little of a loosely held atom. Over all the modes, most of which carry little heat, the phonons' widths are on average 3.1% of their frequencies, and would be 1.5% without four-phonon scattering. Four-phonon collisions make 26% of the scattering of those that carry the heat.", "Half of the heat is carried by phonons below 35 cm⁻¹, and nine tenths below 96, in a spectrum that reaches 248. Half is carried by free paths of over 74 nm, in modes that hold 0.80% of the heat capacity. Half is carried by phonons that are faster than 2.2 km/s, and half by those that live longer than 30 ps. These medians follow whichever modes still carry the heat, so more scattering can raise them.", "By frequency, in steps of 20 cm⁻¹ from zero, the shares of the heat are 16, 42, 19, 7, 7 and 4%, with 5% above 120. By branch, counted from the lowest at each wavevector, the first 6 carry 29, 24, 22, 2, 2 and 1%, and the other 30 together 20%.", "These are the 8 modes with the largest shares of the heat on this mesh of 810 wavevectors, each with its number of equivalent wavevectors, its frequency, speed and lifetime, and their joint share: branch 3 at q = (0, 1/5, 0), ×2, 24 cm⁻¹, 4.3 km/s, 92 ps, 2.5%; branch 3 at q = (0, 1/5, 1/9), ×4, 33 cm⁻¹, 4.2 km/s, 59 ps, 2.5%; branch 3 at q = (1/9, 1/5, 0), ×4, 33 cm⁻¹, 4.2 km/s, 54 ps, 2.3%; branch 3 at q = (0, 0, 1/9), ×2, 26 cm⁻¹, 4.5 km/s, 77 ps, 2.2%; branch 3 at q = (1/9, 0, 0), ×2, 26 cm⁻¹, 4.6 km/s, 65 ps, 1.9%; branch 3 at q = (1/9, 0, −1/9), ×2, 26 cm⁻¹, 4.0 km/s, 78 ps, 1.7%; branch 1 at q = (0, 1/5, 1/9), ×4, 16 cm⁻¹, 2.4 km/s, 110 ps, 1.5%; branch 1 at q = (1/9, 1/5, 0), ×4, 16 cm⁻¹, 2.4 km/s, 100 ps, 1.4%. The modes nearest Γ also stand for the longer waves that the mesh misses, so their shares, and those of the lowest frequencies, depend on the mesh. The four-phonon rates are sampled at random, so the lifetime and share of a mode that is scattered mostly that way can be far off.", "It would be 40% higher without four-phonon scattering, 1% higher with one isotope of each element, and 1% lower by relaxation times, which treat every collision as resisting the flow. Tunnelling between modes gives 5% of it, or 0.26 W/(m K), which is left out of the shares of the heat above. Our own correction for the longest sound waves, which phono3py's mesh samples poorly, gives 12% of the conductivity. In grains of 100 nm, whose walls scatter every phonon, it is 2.94 W/(m K), or 59% as much. That includes 0.26 W/(m K) of tunnelling, which was calculated again with the walls' scattering added to the modes' widths. Of the heat in those grains, tunnelling aside, half is carried below 49 cm⁻¹ and nine tenths below 111, and the lowest three branches carry 59%. With tunnelling, the conductivity within such a grain is 3.03 W/(m K) along a, 2.80 along b and 3.00 along c. Tunnelling isn't calculated again for the mean values without four-phonon scattering and with one isotope of each element, but is held at 0.26 W/(m K).", "By the fitted force constants, the lowest optical mode at Γ is 52 cm⁻¹, moving the atoms mostly along b, with 51% of its kinetic energy on Se (20% on Se3 and 16% on Se2), 33% on Zn (17% on Zn1 and 16% on Zn2) and 16% on Mn; and the lowest mode of the waves that double the cell, at q = (0, 0, 1/2), is 41 cm⁻¹, moving the atoms mostly along a, with 53% of its kinetic energy on Se (19% on Se3 and 17% on Se2), 33% on Zn (17% on Zn2 and 16% on Zn1) and 14% on Mn. A mode can be low because its atoms are heavy, so these shares needn't show which atom is held most loosely.", "A separate calculation of its harmonic spectrum, by frozen waves, found no imaginary mode at its own wavevectors.", "The remaining notes are on the crystal's structure and ground state.", "Without a U, the gap in r²SCAN of a compound with moments on an open d shell can be several times too narrow."]}, "run_times": {"this_property": ["Drawing of randomly displaced supercells: 2 s on 4 vCPUs (AMD EPYC).", "r²SCAN single point, 74 runs (spin-polarised): from 32 s (72 atoms, 4 k-points) to 4.0 min (120 atoms, 6 k-points) on 16 vCPUs, summing to 1.9 h.", "PBEsol+U single point, 2 runs (24 atoms, spin-polarised): 19 s (24 k-points) and 58 s (80 k-points) on 16 vCPUs (AMD EPYC).", "PBEsol+U relaxation (24 atoms, 24 k-points, spin-polarised, 4 steps): 24 s on 16 vCPUs (AMD EPYC).", "PBEsol+U single point with band energies, 2 runs (24 atoms, 80 k-points, spin-polarised): 47 s (bands at 7 k-points) and 2.1 min (bands at 103 k-points) on 16 vCPUs (AMD EPYC).", "PBEsol+U DFPT permittivity and Born charges with their ground state (24 atoms, 32 k-points, 110-point k-mesh for the density and further k-points of its own for the field's response, spin-polarised): 4.2 min on 32 vCPUs (AMD EPYC).", "phono3py and FourPhonon, phonon Boltzmann transport with three-phonon scattering and randomly sampled four-phonon processes, after a fit of force constants to given forces (12 atoms, 810 three-phonon q-points): 11 min on 16 vCPUs (AMD EPYC).", "Together these used 37 vCPU-hours."]}}